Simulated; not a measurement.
{"formula": "Fe2TiSb", "space_group": "Fm-3m", "property": "optical response and colour of a metal", "method": {"name": "r²SCAN", "program": "dft", "known_error": "In our tests on 21 metals, its reflectance near 633 nm missed the measured one by 4 percentage points in the median, but by 19 to 28 in copper, TiN and AuAl₂, and in an earlier test by 38 in VN."}, "notes": ["The spectrum is that of independent particles, without local fields or spin–orbit coupling. The free electrons' damping isn't calculated, but taken as 0.1 eV. The transitions between bands are smeared by 0.1 eV, and their lifetimes, which would smooth peaks and dips, are left out.", "A reflectance is a flat surface's at normal incidence, and the colour is that of its mirror reflection in daylight. They and ε are means over polarisations. The film is free-standing and has that mean ε, and the sunlight is AM1.5G. The sphere is far smaller than the wavelength, and a value for a range is a mean over photon energy. The dip is the lowest clear local minimum from 390 to 750 nm, and its place is only rough.", "These are the figures of the magnetic order that is given, and can change much with that order. The plasma energy and colour can be far off if the moments are false. Its magnetic order, with its orbitals, has less symmetry than the structure, and so adds to any difference between polarisations. Domains, or warmth, would average that part out.", "The lowest plasmon is taken as the first energy at which ε₁ rises through zero with an ε₂ under 2, or under 5 if that zero is sharp. The strongest peak of energy loss can lie far higher. Over 8 eV ε₁ often grazes zero, so the plasmon can be many eV wide, and another zero could have counted. Its energy hasn't been tested against measurement.", "The remaining notes are on the crystal's structure and ground state.", "r²SCAN puts the magnetic metals Cr, Fe and Co too low in energy beside many of their compounds, so one that has been made can seem unstable, most of all where that element is among its competing phases.", "r²SCAN can give a metal moments that are too large, or that the real one lacks, and can choose the wrong order."], "caution": "The crystal's structure or ground state is in some doubt; see the notes after the results.", "values": {"unscreened_plasma_energy_of_free_electrons_eV": 3.49, "polarisation_of_plasmon_and_onset": "in the direction in which the crystal conducts best", "lowest_plasmon_eV": 19.58, "interband_onset_eV": null, "reflectance_percent": {"450 nm": 53, "550 nm": 48, "633 nm": 49, "650 nm": 50}, "permittivity_at_633_nm": {"ε1": 10, "ε2": 20}, "dip_in_reflectance": {"wavelength_nm": 570, "reflectance_percent": 48}, "interband_ε2": {"0.5 eV": 25, "0.75 eV": 24, "1 eV": 22, "1.25 eV": 20, "1.5 eV": 19, "2 eV": 19, "3 eV": 22, "5 eV": 9.4}, "colour_CIELAB": {"L*": 75, "a*": 1, "b*": -4, "C*": 4}, "sunlight_absorbed_by_an_opaque_piece_percent": 48, "daylight_through_a_10_nm_film_percent": 21, "width_of_hyperbolic_range_eV": null, "absorption_of_a_small_sphere_in_water_um2_per_um3": {"400 to 700 nm": 9.5, "700 to 1350 nm": 4.5}, "mean_interband_ε2_from_800_to_2500_nm": 22}, "structure": {"cell": {"a": 6.065}, "sites": [["Fe", "8c", 0.25, 0.25, 0.25], ["Ti", "4a", 0, 0, 0], ["Sb", "4b", 0.5, 0.5, 0.5]], "relaxed_in": "r²SCAN", "starting_structure": "a calculated one from the Open Quantum Materials Database"}, "ground_state": {"method": "r²SCAN", "program": "dft", "energy_above_hull_meV_per_atom": 137, "magnetic_order": "antiferromagnetic"}, "notes_on_the_results": {"notes": ["The free electrons' plasma energy is 3.49 eV (4.2 along a, 4.2 along b and 1.2 along c). The plasmon is given for light polarised in the direction in which the crystal conducts best. That polarisation's ε₁ first rises through zero at 0.99 eV, but with an ε₂ of 28 that is too damped to count as a plasmon. The lowest zero that is sharp, or has little loss, is the plasmon at 19.58 eV.", "Up to 8 eV, the mean ε₂ of the transitions between bands has local peaks of 26 at 2.8 eV and 9.4 at 7.2 eV. For light polarised in the direction in which the crystal conducts best, the ε₂ of the transitions between bands is already over 1 at 0.3 eV, the lowest energy that is looked at, so no onset is given. A clear window, in which it stays under 1 just above the plasmon, is looked for only where the plasmon lies under 5 eV.", "At 633 nm, depending on the polarisation, the reflectance runs from 48 to 51%, a contrast of 3 points.", "The absorption of a small sphere of it in water has no strong, clear peak between 0.5 and 5 eV, but rises to 50 μm² per μm³ by 5 eV. The sphere's plasmon needs ε₁ near −3.5 and a small ε₂.", "From 5.20 eV to 6.04 eV, ε₁ is negative for one polarisation and positive for another, and that is the widest of several such stretches. But to count as hyperbolic it has to be larger in size than ε₂ in both, and no such range is 0.05 eV wide. Within that stretch it comes nearest at 5.28 eV, where ε is −0.46 + 9.2i along a and 0.46 + 8.6i along c.", "The order of its spins splits polarisations that the structure makes alike, so its contrast between polarisations and any hyperbolic range may owe something to that order, and aren't given as values.", "The remaining notes are on the crystal's structure and ground state.", "In its magnetic order, a distortion strains the crystal by up to 2.4%, which is averaged out in the structure that is given."]}, "run_times": {"this_property": ["r²SCAN single point with independent-particle optics (8 atoms, 768 k-points, 384-point k-mesh for the optics, 125 bands, k·p interpolation between the k-points, spin-polarised): 4.5 min on 4 vCPUs (Intel Xeon)."]}}